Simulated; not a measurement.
{"formula": "BaSrSn", "space_group": "Pnma", "property": "lattice thermal conductivity", "of": {"temperature_K": 300}, "method": {"name": "the phonons' Boltzmann equation with three-phonon, four-phonon and isotope scattering, and wave-like tunnelling between branches, on forces from r²SCAN", "program": "The DFT code, phono3py 4.13 and FourPhonon 1.3, with our own scripts for the force constants", "known_error": "In our test of r²SCAN near 300 K on 44 crystals that are bonded in three dimensions, it lay typically 13% above single crystals' measured values and 50% above polycrystals', and one in ten was off by a factor of 2."}, "notes": ["Ba and Sr are ordered here on sites with like surroundings, over which a real sample may mix them at random. The conductivity is the ordered model's. Scattering by disorder is left out, so the disordered alloy's may be several times lower, above all where it mixes unlike masses.", "The conductivity is a mean over directions, for the perfect lattice as it is at 0 K, whether or not that survives to this temperature.", "The force constants were fitted to the forces in 118 randomly displaced supercells, with Born charges found by perturbation theory with r²SCAN.", "The strongest bonds set the cubic forces' share, which says little of a loosely held atom.", "The carriers' medians are weighted by the heat that each mode carries, and that of the free path needn't be the product of the other two. These medians follow whichever modes still carry the heat, so more scattering can raise them.", "Branches are counted from the lowest at each wavevector.", "The phonons' mesh has 637 wavevectors, and a listed mode's share of the heat is that of all its equivalent wavevectors together. The modes nearest Γ also stand for the longer waves that the mesh misses, so their shares, and those of the lowest frequencies, depend on the mesh.", "Tunnelling between branches is in the conductivity, and is left out of the shares of the heat and of the medians.", "Wavevectors q are in the reciprocal axes of the conventional cell.", "The values leave out spin–orbit coupling."], "caution": "The crystal's structure or ground state is in some doubt; see the notes after the results.", "structure": {"cell": {"a": 8.955, "b": 5.484, "c": 10.153}, "sites": [["Ba", "4c", 0.0228, 0.25, 0.1797], ["Sr", "4c", 0.1474, 0.25, 0.5754], ["Sn", "4c", 0.2643, 0.25, 0.8944]], "relaxed_in": "r²SCAN", "starting_structure": "a calculated one from the Alexandria database"}, "values": {"conductivity_W_per_m_K": 1.0, "conductivity_by_axis_W_per_m_K": {"a": 0.93, "b": 1.1, "c": 1.1}, "isotopically_pure_conductivity_W_per_m_K": 1.1, "conductivity_in_100_nm_grains_W_per_m_K": 0.83, "conductivity_by_axis_within_one_100_nm_grain_W_per_m_K": {"a": 0.74, "b": 0.88, "c": 0.88}, "frequency_below_which_heat_is_carried_in_100_nm_grains_cm-1": {"50%": 37, "90%": 83}, "percent_of_heat_by_the_lowest_three_branches_in_100_nm_grains": 53, "lattice_thermal_diffusivity_mm2_per_s": 1.1, "isochoric_heat_capacity_MJ_per_m3_K": 0.98, "heat_carriers": {"median_free_path_nm": 15, "median_speed_km_per_s": 1.5, "median_lifetime_ps": 9.8, "percent_of_heat_capacity_that_carries_half_the_heat": 1.7}, "frequency_below_which_heat_is_carried_cm-1": {"50%": 32, "90%": 79}, "percent_of_heat_by_frequency_cm-1": {"0 to 20": 25, "20 to 30": 22, "30 to 40": 15, "40 to 50": 9, "50 to 60": 6, "60 to 70": 6, "70 to 80": 7, "80 to 90": 4, "90 to 100": 2, "over 100": 4}, "percent_of_heat_by_branch": {"1": 20, "2": 17, "3": 24, "4": 4, "5": 3, "6": 2, "7 to 36": 29}, "modes_that_carry_the_most_heat": [{"branch": 3, "at": "q = (0, 0, 1/7)", "equivalent_wavevectors": 2, "frequency_cm-1": 15, "speed_km_per_s": 3.0, "lifetime_ps": 63, "percent_of_heat": 2.8}, {"branch": 3, "at": "q = (0, 1/13, 0)", "equivalent_wavevectors": 2, "frequency_cm-1": 15, "speed_km_per_s": 3.1, "lifetime_ps": 53, "percent_of_heat": 2.5}, {"branch": 3, "at": "q = (1/7, 1/13, 1/7)", "equivalent_wavevectors": 8, "frequency_cm-1": 27, "speed_km_per_s": 3.0, "lifetime_ps": 15, "percent_of_heat": 2.1}, {"branch": 3, "at": "q = (0, 1/13, 1/7)", "equivalent_wavevectors": 4, "frequency_cm-1": 22, "speed_km_per_s": 3.1, "lifetime_ps": 24, "percent_of_heat": 2.1}, {"branch": 3, "at": "q = (1/7, 0, 1/7)", "equivalent_wavevectors": 4, "frequency_cm-1": 22, "speed_km_per_s": 2.9, "lifetime_ps": 27, "percent_of_heat": 2.0}, {"branch": 3, "at": "q = (1/7, 0, 0)", "equivalent_wavevectors": 2, "frequency_cm-1": 15, "speed_km_per_s": 2.8, "lifetime_ps": 41, "percent_of_heat": 1.9}, {"branch": 3, "at": "q = (1/7, 1/13, 0)", "equivalent_wavevectors": 4, "frequency_cm-1": 23, "speed_km_per_s": 3.2, "lifetime_ps": 17, "percent_of_heat": 1.5}, {"branch": 1, "at": "q = (1/7, 1/13, 1/7)", "equivalent_wavevectors": 8, "frequency_cm-1": 15, "speed_km_per_s": 1.7, "lifetime_ps": 30, "percent_of_heat": 1.3}], "heat_capacity_weighted_anharmonic_linewidth_percent_of_frequency": 1.8, "cubic_forces_at_classical_thermal_displacements_percent_of_harmonic": 20, "four_phonon_percent_of_heat_carrying_phonons_scattering": 11, "tunnelling_percent_of_conductivity": 9}, "ground_state": {"method": "r²SCAN", "program": "dft", "energy_above_hull_meV_per_atom": 0, "magnetic_order": "none"}, "notes_on_the_results": {"notes": ["The conductivity would be 12% higher without four-phonon scattering, and 1% lower in the relaxation-time approximation.", "Our own correction for the longest sound waves, which phono3py's mesh samples poorly, gives 10% of the conductivity.", "The grains' walls are taken to scatter every phonon. The conductivity in grains includes 0.10 W/(m K) of tunnelling, which was calculated again with the walls' scattering added to the modes' widths. The values by axis within one grain include tunnelling.", "Tunnelling isn't calculated again for the mean values without four-phonon scattering and with one isotope of each element, but is held at 0.10 W/(m K).", "By the fitted force constants, the lowest optical mode at Γ is 47 cm⁻¹, moving the atoms mostly along b, with 68% of its kinetic energy on Ba and 24% on Sn; and the lowest mode of the waves that double the cell, at q = (1/2, 0, 0), is 29 cm⁻¹, moving the atoms mostly along c, with 42% of its kinetic energy on Ba, 35% on Sn and 24% on Sr. Under 40 cm⁻¹ the fit can be off by tens of cm⁻¹, and can hide a weak instability. A mode can be low because its atoms are heavy, so these shares needn't show which atom is held most loosely.", "A separate calculation of its harmonic spectrum, by frozen waves, found no imaginary mode at its own wavevectors.", "The remaining notes are on the crystal's structure and ground state.", "In r²SCAN, a gap as narrow as this crystal's is often half the real one, or less."]}, "run_times": {"this_property": ["Drawing of randomly displaced supercells: 1 s on 4 vCPUs (AMD EPYC).", "r²SCAN single point, 122 runs: from 16 s (36 atoms, 18 k-points) to 2.0 min (60 atoms, 32 k-points) on 16 vCPUs, summing to 93 min.", "r²SCAN DFPT permittivity and Born charges with their ground state (12 atoms, 90 k-points, further k-points of its own for the field's response): 1.7 min on 16 vCPUs (AMD EPYC).", "phono3py and FourPhonon, phonon Boltzmann transport with three-phonon scattering and randomly sampled four-phonon processes, after a fit of force constants to given forces (12 atoms, 637 three-phonon q-points): 4.0 min on 16 vCPUs (AMD EPYC).", "Together these used 26 vCPU-hours."]}}